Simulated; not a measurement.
{"material": "Cr(110) on GeO₂(110) (rutile structure)", "family": "metal films on ceramics with which they would react", "design": {"metal": "Cr(110)", "substrate": "r-GeO2(110)"}, "interface": "Cr(110) on GeO₂(110) (rutile structure)", "metal_structure": "bcc", "model": "A clean film on a clean face, at 0 K. It is strained to a common cell with at least six of its atoms to a layer, and never to a smaller one or a multiple of that, even where the two lattices match, so it usually meets the face at many different sites. The work of adhesion is the work to part them, or twice the metal's surface energy if that is less. The contact angle follows from it by the Young–Dupré equation.", "method": "r²SCAN+rVV10 with PAW at 450 eV, in our DFT code. The learned potential PET-MAD searched for the face's reconstruction and the film's placing, and DFT relaxed the lowest that it found, with the ceramic's lower half held and the film's outer layers rigid. There is no dipole correction. The ceramic's surface energy is the mean for slabs of six and of seven layers, which give 1.44 and 1.45 J/m², by r²SCAN+rVV10 in our DFT code, with its own PAW datasets and a smooth cutoff centred on 540 eV. Those two had every atom free, 0.05 eV of smearing and a dipole correction. Each material's crystal, the ceramic's surface energy, the metal's and an insulator's band edges were calculated once beforehand, and aren't among this design's timed runs. The crystals and edges are from our DFT code, and a surface energy whose method isn't given above is from our DFT code.", "check_against_measurements": {"summary": "This method failed its check. On 45 pairs that would react, changes in the work of adhesion were 1.3 J/m² from those of liquid drops, mostly read at second hand, where 0.45 was allowed and predicting none gives 0.94. Under half of the large changes had the right sign. The drops' works were divided by 0.78, for temperature. A real drop lies on the products of its reaction, while this film lies on the unreacted crystal. The angle was not scored, and the height and any barrier are unchecked.", "properties": {}}, "warnings": ["A barrier below about 1 eV may be no barrier at all, since r²SCAN's Fermi level stops near its own conduction edge, which lies up to 0.8 eV below HSE06's.", "This method makes chromium far too magnetic, with 2.4 to 2.8 μB inside test films and a lattice constant of 2.945 Å in our DFT code, and 2.7 μB and 2.950 Å for the crystal in VASP, against a measured 0.62 μB and 2.884 Å (as quoted by Harris-Lee et al. 2021, arXiv:2103.02532). Held nonmagnetic, in cells of other strains, its surface energy was a quarter higher, and its work to part about 0.1 J/m² higher on three oxides and 1.0 higher on one nitride. So its values needn't be real chromium's.", "The pair was screened for reactions by a potential with no spin, which can miss this metal's."], "caution": "Some of these results are doubtful; see the notes after them.", "work_of_adhesion_J_per_m2": 2.37, "work_to_part_J_per_m2": 2.37, "work_to_part_before_sides_relax_J_per_m2": 4.33, "work_to_part_by_PET_MAD_J_per_m2": 2.03, "given_back_as_sides_relax_J_per_m2": {"film": 0.07, "ceramic": 1.89}, "contact_angle_degrees": 104, "metal_surface_energy_J_per_m2": 3.13, "ceramic_surface_energy_mean_of_both_faces_J_per_m2": 1.44, "first_layer_above_highest_ceramic_atom_angstrom": 1.48, "first_layer_to_nearest_ceramic_atom": {"Cr–O": {"least_angstrom": 2.02, "mean_angstrom": 2.35, "film_atoms": 12, "film_atoms_near_the_least": 8, "near_means_within_angstrom": 0.35}, "Cr–Ge": {"least_angstrom": 2.78, "mean_angstrom": 2.97, "film_atoms": 12, "film_atoms_near_the_least": 8, "near_means_within_angstrom": 0.35}}, "in_the_top_angstrom_of_a_cell_of_the_bare_face": "1 O", "area_angstrom2": 71.4, "film_principal_strains": [0.0351, -0.0633], "angle_as_laid_between_film_shortest_in_plane_bond_and_face_shortest_repeat_degrees": 12.2, "k_mesh": [3, 3, 1], "electron_barrier_with_HSE06_edges_eV": 0.53, "ceramic_HSE06_gap_on_its_mesh_eV": 3.82, "barrier_range_over_the_middle_atoms_eV": 1.29, "barrier_definition": "The bulk's HSE06 conduction edge, lined up on the electrostatic potential at the slab's middle atoms, less the slab's r²SCAN+rVV10 Fermi level. The range is the span of those atoms' line-ups. That span is between single sites of a thin, relaxed slab, and isn't the mean's error. In 173 test designs the innermost atoms alone moved the mean by at most about 0.25 eV.", "bulk_HSE06_and_r2SCAN_edges_seconds_on_16_CPUs": 10, "structure_relaxed_by_PET_MAD": {"cell_angstrom": [[-6.219, 5.737, 0.0], [-6.219, -5.737, 0.0], [0.0, 0.0, 27.151]], "elements": ["O", "O", "O", "O", "Ge", "Ge", "Ge", "Ge", "O", "O", "O", "O", "O", "O", "O", "O", "Ge", "Ge", "Ge", "Ge", "O", "O", "O", "O", "O", "O", "O", "O", "Ge", "Ge", "Ge", "Ge", "O", "O", "O", "O", "O", "O", "O", "O", "Ge", "Ge", "Ge", "Ge", "O", "O", "O", "O", "O", "O", "O", "O", "Ge", "Ge", "Ge", "Ge", "O", "O", "O", "O", "O", "O", "O", "O", "Ge", "Ge", "Ge", "Ge", "O", "O", "O", "O", "Cr", "Cr", "Cr", "Cr", "Cr", "Cr", "Cr", "Cr", "Cr", "Cr", "Cr", "Cr", "Cr", "Cr", "Cr", "Cr", "Cr", "Cr", "Cr", "Cr", "Cr", "Cr", "Cr", "Cr", "Cr", "Cr", "Cr", "Cr", "Cr", "Cr", "Cr", "Cr", "Cr", "Cr", "Cr", "Cr", "Cr", "Cr", "Cr", "Cr", "Cr", "Cr", "Cr", "Cr", "Cr", "Cr", "Cr", "Cr"], "positions_angstrom": [[-3.109, 2.868, 5.5], [-3.109, -0.001, 5.5], [-9.328, -0.001, 5.5], [-9.328, 2.868, 5.5], [-9.328, -1.435, 6.576], [-3.109, 1.434, 6.576], [-9.328, 1.434, 6.576], [-3.109, -1.435, 6.576], [-5.066, 4.302, 6.584], [-5.066, 1.434, 6.584], [-5.066, -4.303, 6.584], [-5.066, -1.435, 6.584], [-7.372, -1.435, 6.583], [-7.372, -4.303, 6.583], [-7.372, 1.434, 6.583], [-7.372, 4.302, 6.583], [-6.219, -2.869, 6.834], [-6.219, 5.737, 6.834], [-6.219, -0.0, 6.834], [-6.219, 2.868, 6.834], [-3.11, 2.868, 7.942], [-3.11, -0.0, 7.942], [-9.329, -0.0, 7.942], [-9.329, 2.868, 7.942], [-6.219, -2.869, 8.642], [-6.219, 5.737, 8.642], [-6.219, -0.0, 8.642], [-6.219, 2.868, 8.642], [-6.219, -1.434, 9.844], [-6.219, -4.303, 9.844], [-6.219, 1.434, 9.844], [-6.219, 4.303, 9.844], [-8.12, -1.434, 9.844], [-1.901, 1.434, 9.844], [-8.12, 1.434, 9.844], [-1.901, -1.434, 9.844], [-10.537, -1.434, 9.844], [-4.318, 1.434, 9.844], [-10.537, 1.434, 9.844], [-4.318, -1.434, 9.844], [-3.11, 2.869, 9.844], [-3.11, -0.0, 9.844], [-9.329, 0.0, 9.844], [-3.11, -2.869, 9.844], [-6.222, -2.86, 11.081], [-6.217, 5.738, 11.082], [-6.218, 0.0, 11.076], [-6.213, 2.861, 11.081], [-3.112, 2.868, 11.723], [-3.091, -0.011, 11.745], [-9.353, 0.012, 11.746], [-9.333, 2.868, 11.719], [-9.34, -1.438, 12.865], [-3.097, 1.435, 12.869], [-9.353, 1.449, 12.873], [-3.086, -1.449, 12.871], [-4.959, 4.3, 12.924], [-4.945, 1.409, 12.923], [-4.989, -4.268, 12.946], [-4.959, -1.413, 12.956], [-7.493, -1.404, 12.921], [-7.476, -4.294, 12.915], [-7.48, 1.418, 12.948], [-7.448, 4.274, 12.93], [-6.24, -2.84, 13.102], [-6.221, 5.739, 13.071], [-6.22, 0.003, 13.086], [-6.2, 2.845, 13.103], [-3.105, 2.872, 14.198], [-2.961, -0.06, 14.285], [-9.471, 0.078, 14.291], [-9.327, 2.875, 14.171], [-9.068, 1.683, 15.796], [-12.218, 4.603, 15.678], [-11.221, -0.127, 15.6], [-14.203, 2.669, 15.699], [-13.069, -2.198, 15.73], [-16.382, 0.688, 15.829], [-9.577, 4.058, 15.8], [-6.424, 1.136, 15.68], [-11.803, 2.201, 15.723], [-8.482, -0.682, 15.826], [-13.644, 0.122, 15.607], [-10.656, -2.667, 15.701], [-10.632, 3.128, 17.584], [-7.5, 0.222, 17.606], [-12.703, 1.196, 17.598], [-9.591, -1.659, 17.586], [-14.746, -0.738, 17.612], [-11.645, -3.577, 17.639], [-8.008, 2.61, 17.586], [-11.144, 5.518, 17.607], [-10.115, 0.739, 17.609], [-13.217, 3.579, 17.638], [-12.156, -1.197, 17.599], [-15.27, 1.659, 17.589], [-9.064, 1.67, 19.569], [-12.174, 4.539, 19.569], [-11.137, -0.242, 19.569], [-14.246, 2.627, 19.569], [-13.21, -2.154, 19.569], [-16.32, 0.714, 19.569], [-9.582, 4.061, 19.569], [-6.472, 1.192, 19.569], [-11.655, 2.148, 19.569], [-8.546, -0.72, 19.569], [-13.728, 0.236, 19.569], [-10.619, -2.632, 19.569], [-10.619, 3.105, 21.651], [-7.509, 0.236, 21.651], [-12.692, 1.192, 21.651], [-9.582, -1.676, 21.651], [-14.765, -0.72, 21.651], [-11.655, -3.589, 21.651], [-8.027, 2.627, 21.651], [-11.137, 5.495, 21.651], [-10.1, 0.714, 21.651], [-13.21, 3.583, 21.651], [-12.173, -1.198, 21.651], [-15.283, 1.67, 21.651]]}, "structure_relaxed_by_DFT": {"cell_angstrom": [[-6.219, 5.737, 0.0], [-6.219, -5.737, 0.0], [0.0, 0.0, 27.151]], "elements": ["O", "O", "O", "O", "Ge", "Ge", "Ge", "Ge", "O", "O", "O", "O", "O", "O", "O", "O", "Ge", "Ge", "Ge", "Ge", "O", "O", "O", "O", "O", "O", "O", "O", "Ge", "Ge", "Ge", "Ge", "O", "O", "O", "O", "O", "O", "O", "O", "Ge", "Ge", "Ge", "Ge", "O", "O", "O", "O", "O", "O", "O", "O", "Ge", "Ge", "Ge", "Ge", "O", "O", "O", "O", "O", "O", "O", "O", "Ge", "Ge", "Ge", "Ge", "O", "O", "O", "O", "Cr", "Cr", "Cr", "Cr", "Cr", "Cr", "Cr", "Cr", "Cr", "Cr", "Cr", "Cr", "Cr", "Cr", "Cr", "Cr", "Cr", "Cr", "Cr", "Cr", "Cr", "Cr", "Cr", "Cr", "Cr", "Cr", "Cr", "Cr", "Cr", "Cr", "Cr", "Cr", "Cr", "Cr", "Cr", "Cr", "Cr", "Cr", "Cr", "Cr", "Cr", "Cr", "Cr", "Cr", "Cr", "Cr", "Cr", "Cr"], "positions_angstrom": [[-3.109, 2.868, 5.5], [-3.109, -0.001, 5.5], [-9.328, -0.001, 5.5], [-9.328, 2.868, 5.5], [-9.328, -1.435, 6.576], [-3.109, 1.434, 6.576], [-9.328, 1.434, 6.576], [-3.109, -1.435, 6.576], [-5.066, 4.302, 6.584], [-5.066, 1.434, 6.584], [-5.066, -4.303, 6.584], [-5.066, -1.435, 6.584], [-7.372, -1.435, 6.583], [-7.372, -4.303, 6.583], [-7.372, 1.434, 6.583], [-7.372, 4.302, 6.583], [-6.219, -2.869, 6.834], [-6.219, 5.737, 6.834], [-6.219, -0.0, 6.834], [-6.219, 2.868, 6.834], [-3.11, 2.868, 7.942], [-3.11, -0.0, 7.942], [-9.329, -0.0, 7.942], [-9.329, 2.868, 7.942], [-6.219, -2.869, 8.642], [-6.219, 5.737, 8.642], [-6.219, -0.0, 8.642], [-6.219, 2.868, 8.642], [-6.219, -1.434, 9.844], [-6.219, -4.303, 9.844], [-6.219, 1.434, 9.844], [-6.219, 4.303, 9.844], [-8.12, -1.434, 9.844], [-1.901, 1.434, 9.844], [-8.12, 1.434, 9.844], [-1.901, -1.434, 9.844], [-10.537, -1.434, 9.844], [-4.318, 1.434, 9.844], [-10.537, 1.434, 9.844], [-4.318, -1.434, 9.844], [-3.11, 2.869, 9.844], [-3.11, 0.0, 9.844], [-9.329, 0.0, 9.844], [-3.11, -2.869, 9.844], [-6.218, -2.868, 11.068], [-6.218, 5.738, 11.069], [-6.219, -0.0, 11.061], [-6.22, 2.868, 11.068], [-3.11, 2.868, 11.71], [-3.09, 0.0, 11.728], [-9.353, 0.0, 11.728], [-9.331, 2.868, 11.71], [-9.335, -1.442, 12.864], [-3.105, 1.441, 12.865], [-9.342, 1.44, 12.857], [-3.097, -1.44, 12.856], [-4.971, 4.299, 12.928], [-4.954, 1.421, 12.909], [-4.977, -4.288, 12.948], [-4.951, -1.414, 12.92], [-7.486, -1.419, 12.908], [-7.468, -4.298, 12.922], [-7.489, 1.414, 12.916], [-7.463, 4.288, 12.937], [-6.231, -2.841, 13.098], [-6.221, 5.737, 13.033], [-6.22, 0.001, 13.082], [-6.211, 2.842, 13.104], [-3.108, 2.869, 14.168], [-3.0, -0.013, 14.236], [-9.435, 0.016, 14.239], [-9.329, 2.869, 14.162], [-9.007, 1.677, 15.784], [-12.224, 4.551, 15.65], [-11.138, -0.173, 15.575], [-14.246, 2.594, 15.734], [-13.12, -2.182, 15.701], [-16.397, 0.719, 15.852], [-9.643, 4.058, 15.786], [-6.426, 1.186, 15.651], [-11.751, 2.182, 15.693], [-8.472, -0.721, 15.85], [-13.734, 0.17, 15.574], [-10.623, -2.595, 15.737], [-10.637, 3.103, 17.811], [-7.499, 0.248, 17.826], [-12.7, 1.183, 17.785], [-9.593, -1.664, 17.822], [-14.745, -0.73, 17.818], [-11.657, -3.583, 17.836], [-8.012, 2.632, 17.812], [-11.15, 5.488, 17.827], [-10.124, 0.729, 17.817], [-13.211, 3.581, 17.834], [-12.169, -1.184, 17.787], [-15.275, 1.662, 17.823], [-9.065, 1.673, 19.917], [-12.175, 4.541, 19.917], [-11.138, -0.24, 19.917], [-14.248, 2.629, 19.917], [-13.212, -2.152, 19.917], [-16.321, 0.716, 19.917], [-9.584, 4.063, 19.917], [-6.474, 1.194, 19.917], [-11.657, 2.151, 19.917], [-8.547, -0.718, 19.917], [-13.73, 0.238, 19.917], [-10.62, -2.63, 19.917], [-10.62, 3.107, 22.0], [-7.511, 0.238, 22.0], [-12.693, 1.194, 22.0], [-9.584, -1.674, 22.0], [-14.766, -0.718, 22.0], [-11.657, -3.586, 22.0], [-8.029, 2.629, 22.0], [-11.138, 5.498, 22.0], [-10.102, 0.716, 22.0], [-13.212, 3.585, 22.0], [-12.175, -1.196, 22.0], [-15.284, 1.673, 22.0]]}, "notes_on_the_results": {"warnings": ["The film lies on a thinner slab than the surface energy is for, and wasn't tried on a thicker one.", "By PET-MAD's energies of known phases, these two would react, by 0.09 eV an atom. This is their contact before any new phase has grown."]}, "run_times": ["search of a film's placings with PET-MAD (120 atoms): 108 s on 16 vCPUs (AMD EPYC).", "r²SCAN+rVV10 relaxation of a slab in our DFT code (120 atoms): 459 s on 60 vCPUs (AMD EPYC).", "r²SCAN+rVV10 relaxation of a slab in our DFT code, 5 runs (48 to 72 atoms): 41 to 409 s each on 16 vCPUs (AMD EPYC, Intel Xeon).", "r²SCAN+rVV10 levels of a slab in our DFT code (120 atoms): 93 s on 60 vCPUs (AMD EPYC)."]}